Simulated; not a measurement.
{"molecule": "WOCl4(py)", "what": "How tetrachlorooxo(pyridine)tungsten ionises, takes up an electron and breaks into ions, in the gas", "formula": "C5H5Cl4NOW", "ligands": {"py": "pyridine"}, "about": "Each species is calculated as one molecule in vacuum, in its lowest form found. Molecules are chosen to fill series, and some have never been made.", "series": ["The ions of WOCl4L (L neutral), in the gas", "Ions by the loss of O from WOCl4L (L neutral), in the gas", "Ions by the loss of Cl from WOCl4L (L neutral), in the gas", "Ions by the loss of L from WOCl4L (L neutral), in the gas"], "method": {"program": "PySCF 2.15.1, with density fitting. Our own code converges most of its orbitals, by direct minimisation, moves the atoms, and does some of its sums in a faster order.", "structures": "Relaxed in ωB97X-D3(BJ) and def2-TZVP (def2-SVP on C and H past 12 atoms), with core potentials beyond Kr, and with diffuse s and p functions for an anion. Differences of its forces gave the harmonic vibrations. Hirshfeld's charges and spins rest on spherical, spin-restricted Hartree–Fock atoms in their ground configurations, with fractional fillings.", "search": "A neutral's shapes, conformers and spins were searched with the learned potential OrbMol-v2, and then with DFT. Each ion was relaxed in its likely spins, first in def2-SVP, from the neutral's structure, from forms that the potential proposed and, with up to 8 atoms, from stretched and bent ones. It's the lowest form that any start reached, even if its bonds changed. Other isomers weren't searched for, and may lie lower.", "energies": "Differences of single points on those structures, with all electrons and scalar relativity (X2C), in x2c-TZVPPall with diffuse s, p and d functions (on H, x2c-TZVPall with a diffuse s). Each electronic state is the lowest found in ωB97X-D3(BJ), and the other methods start from it. Open shells are unrestricted, and so is a singlet where that was found to lower it. The main method is ωB97M-V, whose VV10 term is added after convergence, and B2GP-PLYP is a double hybrid. Each species has the spin that is lowest in ωB97M-V, unless all three other functionals put another lower. PBE0, and r²SCAN more so, tend to spread a hole or an extra electron too widely, which makes such ions too stable. An anion counts only if it holds its electron, in ωB97M-V and at its own structure, since the energy of one that doesn't depends on the basis.", "shared_terms": "Every method's value includes the same spin–orbit shift, from two-component X2C with Boettger's screening, in a split-valence basis, with 30% exact and 70% non-collinear Slater exchange, whose spin part is scaled where a transition metal's spin would otherwise change. In tests that scaling itself lowered a state by up to 0.14 eV (2% of an ionisation energy), and which states had it isn't recorded. The shift can also miss much of a degenerate level's lowering, which matters most in small radicals of heavy metals. Adiabatic values and thresholds are for 0 K, with the same unscaled zero-point energies. Vertical ones have none. An affinity is positive where the anion lies below the neutral.", "neutrals_whose_search_was_refined_in_PBE0-D3(BJ)_in_dft": ["WOCl4(py)", "WOCl4", "pyridine"]}, "checks_against_measurements": ["On 24 measured vertical ionisation energies of transition metals' compounds (d⁰ and d¹⁰ halides and oxides, metallocenes and two carbonyls), ωB97M-V is off by a mean of 0.22 eV (2.3%), which passes the limit of 5% that was set beforehand, as do its trends. It had no case like this one, so this counts as unchecked.", "On 23 measured adiabatic ionisation energies of transition metals' compounds (small oxides, carbonyls, Cp compounds and three monofluorides), ωB97M-V is off by a mean of 0.22 eV (2.9%), which passes the limit of 5% that was set beforehand, as do its trends. It had no case like this one, so this counts as unchecked.", "On 36 measured adiabatic electron affinities of transition metals' compounds (mostly oxides and carbonyls, with only two halides), ωB97M-V is off by a mean of 0.20 eV (9.8%), which passes the limit of 12% that was set beforehand, as do its trends. It had no case like this one, so this counts as unchecked.", "On 14 measured vertical detachment energies (two thirds of them of metal halides' closed-shell anions), ωB97M-V is off by a mean of 0.13 eV (2.7%), but that is too few to judge. It gave no value for 1 more. Its mean signed error is -2.0%, and its largest is 0.22 eV. Its differences between related molecules are 17% off, and 5 of the 5 that are clearly not zero have the right sign. The other methods' mean errors are PBE0-D3(BJ) 11.1% on 14, r²SCAN-D4 15.0% on 14, B2GP-PLYP-D3(BJ) 5.4% on 14, CCSD(T) 1.2% on 14.", "On 16 measured thresholds of dissociative ionisation (of halomethanes, three hydrides and three carbonyls), ωB97M-V is off by a mean of 0.25 eV (2.1%), which passes the limit of 3% that was set beforehand, as do its trends. It had no case like this one, so this counts as unchecked.", "Vertical affinities and the other thresholds have no check of their own."], "check_of_the_search": "120 of these molecules, of up to 25 atoms, were drawn at random and calculated again from other starts, with twice the search. Of 63 main-group ones, 59 kept their ionisation energies and adiabatic affinity within 0.05 eV (about 0.5% of an ionisation energy), and in 1 a value changed by over 0.2 eV or only one search found the ion. Of 57 with a transition metal, 54 kept their ionisation energies and adiabatic affinity within 0.05 eV (about 0.5% of an ionisation energy), and in none a value changed by over 0.2 eV or only one search found the ion.", "check_in_a_second_code": "Psi4 1.11 repeated ωB97M-V's single points for 56 small molecules drawn at random, from its own first guess and with no search for the electronic state. Of 99 adiabatic ionisation energies and affinities, 88 agree within 0.02 eV (about 0.2% of an ionisation energy, or 1% of an affinity), and 9 differ by over 0.1 eV. In 8 of those Psi4's total energies are the higher, as they would be if it stopped in a higher state. The median difference is 0.3 meV. ", "doubts": ["Some of these results are doubtful; see the notes after them."], "ionisation": {"vertical_ionisation_energy": {"eV": {"ωB97M-V": 10.25, "PBE0-D3(BJ)": 9.88, "r²SCAN-D4": 9.57, "B2GP-PLYP-D3(BJ)": 10.3}, "agreement": "They agree on its sign, and span 0.73 eV (7% of ωB97M-V's).", "of_which_eV": {"spin–orbit": 0.0}}, "adiabatic_ionisation_energy": {"eV": {"ωB97M-V": 9.4, "PBE0-D3(BJ)": 9.22, "r²SCAN-D4": 9.18, "B2GP-PLYP-D3(BJ)": 9.32}, "agreement": "They agree on its sign, and span 0.22 eV (2% of ωB97M-V's).", "of_which_eV": {"zero-point": 0.01, "spin–orbit": -0.02}}, "the_ion's_relaxation_from_the_neutral's_structure_in_ωB97M-V_eV": -0.84, "the_orbital_that_is_emptied_in_ωB97M-V": {"percent_on": {"C 2p": 91, "Cl 3p": 6}, "rms_radius_Å": 2.0, "without_that_electron_it_is_a": "doublet"}}, "attachment": {"vertical_electron_affinity": {"eV": {"ωB97M-V": 3.13, "PBE0-D3(BJ)": 2.88, "r²SCAN-D4": 2.67, "B2GP-PLYP-D3(BJ)": 2.77}, "agreement": "They agree on its sign, and span 0.46 eV (15% of ωB97M-V's).", "of_which_eV": {"spin–orbit": 0.02}}, "adiabatic_electron_affinity": {"eV": {"ωB97M-V": 3.42, "PBE0-D3(BJ)": 3.12, "r²SCAN-D4": 2.94, "B2GP-PLYP-D3(BJ)": 3.05}, "agreement": "They agree on its sign, and span 0.48 eV (14% of ωB97M-V's).", "of_which_eV": {"zero-point": 0.04, "spin–orbit": 0.01}}, "anion's_vertical_detachment_energy": {"eV": {"ωB97M-V": 3.63, "PBE0-D3(BJ)": 3.34, "r²SCAN-D4": 3.1, "B2GP-PLYP-D3(BJ)": 3.21}, "agreement": "They agree on its sign, and span 0.53 eV (15% of ωB97M-V's).", "of_which_eV": {"spin–orbit": 0.02}}, "the_ion's_relaxation_from_the_neutral's_structure_in_ωB97M-V_eV": -0.26, "the_extra_electron's_orbital_in_the_relaxed_anion_in_ωB97M-V": {"percent_on": {"W 5d": 68, "Cl 3p": 28}, "rms_radius_Å": 1.7, "without_that_electron_it_is_a": "singlet"}}, "breaking": {"a_threshold_is": "The least energy that an electron has to bring, for two parts at rest in their lowest forms. An ion can appear later than that, since no barrier or rate of breaking is calculated, and attachment happens only at the molecule's resonances, which aren't calculated either. A negative threshold means that the step gives out energy. To break a bond into neutrals or an ion pair, an electron usually has to excite the molecule first, which can take several eV more than the energy given. Only the breaks that are listed were calculated, and another, such as one within a ligand or the loss of H2 or HX, may need less.", "breaks": [{"parts": [{"species": "WCl4(py)", "name": "tetrachloro(pyridine)tungsten", "spins": {"WCl4(py)": "triplet", "WCl4(py)⁺": "doublet", "WCl4(py)⁻": "quartet"}, "in_ωB97M-V_eV": {"adiabatic ionisation energy": 7.44, "adiabatic electron affinity": 2.06}}, {"species": "O", "name": "oxygen atom", "spins": {"O": "triplet", "O⁺": "quartet", "O⁻": "doublet"}, "in_ωB97M-V_eV": {"adiabatic ionisation energy": 13.79, "adiabatic electron affinity": 1.47}}], "thresholds": [{"bond dissociation energy at 0 K": "WOCl4(py) → WCl4(py) + O", "eV": {"ωB97M-V": 5.54, "PBE0-D3(BJ)": 5.62, "r²SCAN-D4": 6.09, "B2GP-PLYP-D3(BJ)": 6.15}, "agreement": "They agree on its sign, and span 0.61 eV (11% of ωB97M-V's).", "of_which_eV": {"zero-point": -0.1, "spin–orbit": -0.02}}, {"dissociative ionisation": "e⁻ + WOCl4(py) → WCl4(py)⁺ + O + 2 e⁻", "eV": {"ωB97M-V": 12.98, "PBE0-D3(BJ)": 12.86, "r²SCAN-D4": 13.2, "B2GP-PLYP-D3(BJ)": 13.29}, "agreement": "They agree on its sign, and span 0.43 eV (3% of ωB97M-V's).", "of_which_eV": {"zero-point": -0.08, "spin–orbit": -0.05}, "dissociation_energy_of_WOCl4(py)⁺_into_these_in_ωB97M-V_eV": 3.57}, {"dissociative ionisation": "e⁻ + WOCl4(py) → WCl4(py) + O⁺ + 2 e⁻", "eV": {"ωB97M-V": 19.33, "PBE0-D3(BJ)": 19.45, "r²SCAN-D4": 19.78, "B2GP-PLYP-D3(BJ)": 19.8}, "agreement": "They agree on its sign, and span 0.47 eV (2% of ωB97M-V's).", "of_which_eV": {"zero-point": -0.1, "spin–orbit": -0.02}, "dissociation_energy_of_WOCl4(py)⁺_into_these_in_ωB97M-V_eV": 9.92}, {"dissociative attachment": "e⁻ + WOCl4(py) → WCl4(py)⁻ + O", "eV": {"ωB97M-V": 3.47, "PBE0-D3(BJ)": 3.62, "r²SCAN-D4": 4.12, "B2GP-PLYP-D3(BJ)": 4.29}, "agreement": "They agree on its sign, and span 0.82 eV (24% of ωB97M-V's).", "of_which_eV": {"zero-point": -0.16, "spin–orbit": -0.04}, "dissociation_energy_of_WOCl4(py)⁻_into_these_in_ωB97M-V_eV": 6.89}, {"dissociative attachment": "e⁻ + WOCl4(py) → WCl4(py) + O⁻", "eV": {"ωB97M-V": 4.07, "PBE0-D3(BJ)": 4.26, "r²SCAN-D4": 4.6, "B2GP-PLYP-D3(BJ)": 4.77}, "agreement": "They agree on its sign, and span 0.70 eV (17% of ωB97M-V's).", "of_which_eV": {"zero-point": -0.1, "spin–orbit": -0.02}, "dissociation_energy_of_WOCl4(py)⁻_into_these_in_ωB97M-V_eV": 7.49}, {"ion pair": "e⁻ + WOCl4(py) → WCl4(py)⁺ + O⁻ + e⁻", "eV": {"ωB97M-V": 11.51, "PBE0-D3(BJ)": 11.49, "r²SCAN-D4": 11.71, "B2GP-PLYP-D3(BJ)": 11.91}, "agreement": "They agree on its sign, and span 0.42 eV (4% of ωB97M-V's).", "of_which_eV": {"zero-point": -0.08, "spin–orbit": -0.05}}]}, {"parts": [{"species": "WOCl3(py)", "name": "trichlorooxo(pyridine)tungsten", "spins": {"WOCl3(py)": "doublet", "WOCl3(py)⁺": "singlet", "WOCl3(py)⁻": "singlet"}, "in_ωB97M-V_eV": {"adiabatic ionisation energy": 7.57, "adiabatic electron affinity": 1.86}}, {"species": "Cl", "name": "chlorine atom", "spins": {"Cl": "doublet", "Cl⁺": "triplet", "Cl⁻": "singlet"}, "in_ωB97M-V_eV": {"adiabatic ionisation energy": 12.99, "adiabatic electron affinity": 3.59}}], "thresholds": [{"bond dissociation energy at 0 K": "WOCl4(py) → WOCl3(py) + Cl", "eV": {"ωB97M-V": 2.29, "PBE0-D3(BJ)": 2.42, "r²SCAN-D4": 2.61, "B2GP-PLYP-D3(BJ)": 2.58}, "agreement": "They agree on its sign, and span 0.32 eV (14% of ωB97M-V's).", "of_which_eV": {"zero-point": -0.05, "spin–orbit": -0.06}}, {"dissociative ionisation": "e⁻ + WOCl4(py) → WOCl3(py)⁺ + Cl + 2 e⁻", "eV": {"ωB97M-V": 9.86, "PBE0-D3(BJ)": 9.77, "r²SCAN-D4": 9.81, "B2GP-PLYP-D3(BJ)": 9.81}, "agreement": "They agree on its sign, and span 0.09 eV (1% of ωB97M-V's).", "of_which_eV": {"zero-point": -0.02, "spin–orbit": -0.06}, "dissociation_energy_of_WOCl4(py)⁺_into_these_in_ωB97M-V_eV": 0.46}, {"dissociative ionisation": "e⁻ + WOCl4(py) → WOCl3(py) + Cl⁺ + 2 e⁻", "eV": {"ωB97M-V": 15.27, "PBE0-D3(BJ)": 15.39, "r²SCAN-D4": 15.64, "B2GP-PLYP-D3(BJ)": 15.47}, "agreement": "They agree on its sign, and span 0.37 eV (2% of ωB97M-V's).", "of_which_eV": {"zero-point": -0.05, "spin–orbit": -0.04}, "dissociation_energy_of_WOCl4(py)⁺_into_these_in_ωB97M-V_eV": 5.87}, {"dissociative attachment": "e⁻ + WOCl4(py) → WOCl3(py)⁻ + Cl", "eV": {"ωB97M-V": 0.43, "PBE0-D3(BJ)": 0.45, "r²SCAN-D4": 0.57, "B2GP-PLYP-D3(BJ)": 0.65}, "agreement": "They agree on its sign, and span 0.22 eV (51% of ωB97M-V's).", "of_which_eV": {"zero-point": -0.09, "spin–orbit": -0.1}, "dissociation_energy_of_WOCl4(py)⁻_into_these_in_ωB97M-V_eV": 3.85}, {"dissociative attachment": "e⁻ + WOCl4(py) → WOCl3(py) + Cl⁻", "eV": {"ωB97M-V": -1.3, "PBE0-D3(BJ)": -1.1, "r²SCAN-D4": -0.96, "B2GP-PLYP-D3(BJ)": -0.93}, "agreement": "They agree on its sign, and span 0.37 eV (28% of ωB97M-V's).", "of_which_eV": {"zero-point": -0.05, "spin–orbit": -0.02}, "dissociation_energy_of_WOCl4(py)⁻_into_these_in_ωB97M-V_eV": 2.12}, {"ion pair": "e⁻ + WOCl4(py) → WOCl3(py)⁺ + Cl⁻ + e⁻", "eV": {"ωB97M-V": 6.28, "PBE0-D3(BJ)": 6.25, "r²SCAN-D4": 6.24, "B2GP-PLYP-D3(BJ)": 6.3}, "agreement": "They agree on its sign, and span 0.06 eV (1% of ωB97M-V's).", "of_which_eV": {"zero-point": -0.02, "spin–orbit": -0.02}}]}, {"parts": [{"species": "WOCl4", "name": "tetrachlorooxotungsten", "spins": {"WOCl4": "singlet", "WOCl4⁺": "doublet", "WOCl4⁻": "doublet"}, "in_ωB97M-V_eV": {"adiabatic ionisation energy": 10.39, "adiabatic electron affinity": 3.85}}, {"species": "pyridine", "name": "pyridine", "spins": {"pyridine": "singlet", "pyridine⁺": "doublet"}, "in_ωB97M-V_eV": {"adiabatic ionisation energy": 9.12}, "notes": ["No form of pyridine⁻ was found that holds its electron and lies less than 1 eV above pyridine, in ωB97X-D3(BJ) and without zero-point energy."]}], "thresholds": [{"bond dissociation energy at 0 K": "WOCl4(py) → WOCl4 + pyridine", "eV": {"ωB97M-V": 1.05, "PBE0-D3(BJ)": 1.0, "r²SCAN-D4": 0.98, "B2GP-PLYP-D3(BJ)": 1.18}, "agreement": "They agree on its sign, and span 0.20 eV (19% of ωB97M-V's).", "of_which_eV": {"zero-point": -0.07, "spin–orbit": -0.01}}, {"dissociative ionisation": "e⁻ + WOCl4(py) → WOCl4⁺ + pyridine + 2 e⁻", "eV": {"ωB97M-V": 11.44, "PBE0-D3(BJ)": 11.25, "r²SCAN-D4": 11.19, "B2GP-PLYP-D3(BJ)": 11.49}, "agreement": "They agree on its sign, and span 0.30 eV (3% of ωB97M-V's).", "of_which_eV": {"zero-point": -0.07, "spin–orbit": -0.02}, "dissociation_energy_of_WOCl4(py)⁺_into_these_in_ωB97M-V_eV": 2.04}, {"dissociative ionisation": "e⁻ + WOCl4(py) → WOCl4 + pyridine⁺ + 2 e⁻", "eV": {"ωB97M-V": 10.17, "PBE0-D3(BJ)": 9.95, "r²SCAN-D4": 9.79, "B2GP-PLYP-D3(BJ)": 10.31}, "agreement": "They agree on its sign, and span 0.52 eV (5% of ωB97M-V's).", "of_which_eV": {"zero-point": -0.13, "spin–orbit": -0.01}, "dissociation_energy_of_WOCl4(py)⁺_into_these_in_ωB97M-V_eV": 0.77}, {"dissociative attachment": "e⁻ + WOCl4(py) → WOCl4⁻ + pyridine", "eV": {"ωB97M-V": -2.8, "PBE0-D3(BJ)": -2.56, "r²SCAN-D4": -2.38, "B2GP-PLYP-D3(BJ)": -2.33}, "agreement": "They agree on its sign, and span 0.47 eV (17% of ωB97M-V's).", "of_which_eV": {"zero-point": -0.09, "spin–orbit": -0.01}, "dissociation_energy_of_WOCl4(py)⁻_into_these_in_ωB97M-V_eV": 0.62}, {"ion pair": "e⁻ + WOCl4(py) → WOCl4⁻ + pyridine⁺ + e⁻", "eV": {"ωB97M-V": 6.32, "PBE0-D3(BJ)": 6.38, "r²SCAN-D4": 6.43, "B2GP-PLYP-D3(BJ)": 6.8}, "agreement": "They agree on its sign, and span 0.48 eV (8% of ωB97M-V's).", "of_which_eV": {"zero-point": -0.15, "spin–orbit": -0.01}}]}], "notes": ["In ωB97M-V the lowest dissociative ionisation here is e⁻ + WOCl4(py) → WOCl3(py)⁺ + Cl + 2 e⁻, at 9.86 eV. Another is lower in r²SCAN-D4.", "In ωB97M-V the lowest dissociative attachment here is e⁻ + WOCl4(py) → WOCl4⁻ + pyridine, at -2.80 eV. It's the lowest in the other methods too."]}, "structures": [{"species": "WOCl4(py)", "spin": "singlet", "in_ωB97X-D3(BJ)": {"parts": [{"part": "W", "count": 1, "Hirshfeld_charge_e": 0.63}, {"part": "O", "count": 1, "distances_Å": {"W–O": 1.669}, "Hirshfeld_charge_e": -0.23}, {"part": "Cl", "count": 4, "distances_Å": {"W–Cl": 2.305}, "Hirshfeld_charge_e": -0.15}, {"part": "py", "count": 1, "distances_Å": {"W–N": 2.447}, "Hirshfeld_charge_e": 0.19}], "angles_degrees": {"Cl–W–Cl": [88, 89, 163, 164], "Cl–W–N": [82], "Cl–W–O": [98], "N–W–O": [180]}, "zero_point_energy_eV": 2.756, "atoms_Å": "W 0.000 0.000 0.000; O 1.263 0.829 -0.709; Cl -1.570 1.687 -0.040; Cl 0.451 0.525 2.199; Cl -0.946 -0.855 -1.920; Cl 1.063 -2.019 0.331; C -2.593 -0.644 1.998; C -3.656 -1.296 2.613; C -3.967 -2.595 2.215; C -3.198 -3.188 1.216; C -2.154 -2.462 0.655; N -1.856 -1.213 1.036; H -2.317 0.373 2.281; H -4.225 -0.784 3.392; H -4.796 -3.137 2.678; H -3.399 -4.203 0.867; H -1.528 -2.890 -0.129"}}, {"species": "WOCl4(py)⁺", "spin": "doublet", "⟨S²⟩_in_ωB97M-V": 0.76, "starts_relaxed": {"by the learned potential": 22, "by DFT": 3}, "in_ωB97X-D3(BJ)": {"parts": [{"part": "W", "count": 1, "Hirshfeld_charge_e": 0.68, "Hirshfeld_spin": 0.01}, {"part": "O", "count": 1, "distances_Å": {"W–O": 1.664}, "Hirshfeld_charge_e": -0.2, "Hirshfeld_spin": 0.0}, {"part": "Cl", "count": 2, "distances_Å": {"W–Cl": 2.227}, "Hirshfeld_charge_e": 0.0, "Hirshfeld_spin": 0.0}, {"part": "Cl", "count": 1, "distances_Å": {"W–Cl": 2.591}, "Hirshfeld_charge_e": 0.04, "Hirshfeld_spin": 0.61}, {"part": "Cl", "count": 1, "distances_Å": {"W–Cl": 2.368}, "Hirshfeld_charge_e": 0.05, "Hirshfeld_spin": 0.38}, {"part": "py", "count": 1, "distances_Å": {"W–N": 2.232}, "Hirshfeld_charge_e": 0.42, "Hirshfeld_spin": 0.0}], "angles_degrees": {"Cl–W–Cl": [62, 88, 92, 93, 98, 152], "Cl–W–N": [80, 81, 85, 169], "Cl–W–O": [99, 101, 105, 160], "N–W–O": [88]}, "zero_point_energy_eV": 2.766, "atoms_Å": "W 0.000 0.000 0.000; O -1.042 -1.119 0.654; Cl -0.580 1.929 0.950; Cl 1.838 -0.388 1.181; Cl 1.482 1.206 -1.750; Cl 0.789 -1.260 -1.843; C -1.711 1.712 -2.059; C -2.703 1.990 -2.987; C -3.589 0.978 -3.355; C -3.449 -0.282 -2.773; C -2.434 -0.488 -1.853; N -1.574 0.492 -1.503; H -1.006 2.480 -1.745; H -2.774 2.995 -3.409; H -4.381 1.170 -4.084; H -4.121 -1.106 -3.023; H -2.297 -1.459 -1.376"}}, {"species": "WOCl4(py)⁻", "spin": "doublet", "⟨S²⟩_in_ωB97M-V": 0.76, "starts_relaxed": {"by the learned potential": 22, "by DFT": 3}, "in_ωB97X-D3(BJ)": {"parts": [{"part": "W", "count": 1, "Hirshfeld_charge_e": 0.47, "Hirshfeld_spin": 0.82}, {"part": "O", "count": 1, "distances_Å": {"W–O": 1.676}, "Hirshfeld_charge_e": -0.32, "Hirshfeld_spin": -0.04}, {"part": "Cl", "count": 4, "distances_Å": {"W–Cl": 2.383}, "Hirshfeld_charge_e": -0.29, "Hirshfeld_spin": 0.05}, {"part": "py", "count": 1, "distances_Å": {"W–N": 2.508}, "Hirshfeld_charge_e": 0.01, "Hirshfeld_spin": 0.01}], "angles_degrees": {"Cl–W–Cl": [88, 160], "Cl–W–N": [80], "Cl–W–O": [100], "N–W–O": [180]}, "zero_point_energy_eV": 2.717, "atoms_Å": "W 0.000 0.000 0.000; O 1.276 0.826 -0.708; Cl -1.658 1.712 -0.017; Cl 0.406 0.514 2.292; Cl -1.023 -0.915 -1.949; Cl 1.041 -2.113 0.362; C -2.638 -0.666 2.015; C -3.707 -1.316 2.631; C -4.020 -2.615 2.232; C -3.251 -3.211 1.233; C -2.201 -2.484 0.675; N -1.905 -1.241 1.059; H -2.349 0.350 2.287; H -4.278 -0.803 3.408; H -4.853 -3.156 2.693; H -3.453 -4.226 0.885; H -1.566 -2.900 -0.110"}}], "notes_on_the_results": {"doubts": ["ωB97M-V lies 0.30 eV outside the other functionals' range for the adiabatic electron affinity, so the main value is unsure. In smaller compounds of transition metals where it did so, CCSD(T) usually lay towards the others."]}, "run_times": ["ωB97X-D3(BJ) relaxations of a neutral species, with its vibrations, and its single points in four functionals and with spin–orbit coupling, and its ions at that structure, its Hartree–Fock orbitals and its dipole in small fields, in PySCF, 3 runs (16 to 17 atoms): 2,369 to 4,197 s each on 16 vCPUs (AMD EPYC, Intel Xeon).", "search over the ions' shapes, conformers and spins, with the learned potential OrbMol-v2, 5 runs (6 to 17 atoms): 30 to 132 s each on 4 vCPUs (AMD EPYC).", "ωB97X-D3(BJ) relaxations of a cation, with its vibrations, and its single points in four functionals and with spin–orbit coupling, in PySCF, 3 runs (16 to 17 atoms): 927 to 2,783 s each on 16 vCPUs (AMD EPYC).", "ωB97X-D3(BJ) relaxations of an anion, with its vibrations, and its single points in four functionals and with spin–orbit coupling, in PySCF, 3 runs (16 to 17 atoms): 2,645 to 6,081 s each on 16 vCPUs (AMD EPYC).", "search over shapes, conformers and spins, with the learned potential OrbMol-v2, 2 runs (16 atoms): 79 to 96 s each on 4 vCPUs (AMD EPYC).", "ωB97X-D3(BJ) relaxations of a neutral species, with its vibrations, and its single points in four functionals and with spin–orbit coupling, and its ions at that structure, its Hartree–Fock orbitals and its dipole in small fields, in PySCF, 3 runs (1 to 11 atoms): 20 to 590 s each on 4 vCPUs (AMD EPYC).", "ωB97X-D3(BJ) relaxations of a cation, with its vibrations, and its single points in four functionals and with spin–orbit coupling, in PySCF, 3 runs (1 to 11 atoms): 7 to 1,861 s each on 4 vCPUs (AMD EPYC, Intel Xeon).", "ωB97X-D3(BJ) relaxations of an anion, with its vibrations, and its single points in four functionals and with spin–orbit coupling, in PySCF, 2 runs (1 atoms): 10 to 13 s each on 4 vCPUs (AMD EPYC).", "ωB97X-D3(BJ) relaxations of a neutral species, with its vibrations, and its single points in four functionals and with spin–orbit coupling, and its ions at that structure, its Hartree–Fock orbitals and its dipole in small fields, in PySCF (6 atoms): 1,212 s on 8 vCPUs (AMD EPYC).", "ωB97X-D3(BJ) relaxations of a cation, with its vibrations, and its single points in four functionals and with spin–orbit coupling, in PySCF (6 atoms): 1,241 s on 8 vCPUs (AMD EPYC).", "ωB97X-D3(BJ) relaxations of an anion, with its vibrations, and its single points in four functionals and with spin–orbit coupling, in PySCF (6 atoms): 1,300 s on 8 vCPUs (AMD EPYC).", "ωB97X-D3(BJ) relaxations of an anion, in PySCF (11 atoms): 216 s on 4 vCPUs (AMD EPYC)."]}